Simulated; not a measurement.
{"formula": "Zr2Ni2InSb", "space_group": "I-42d", "property": "spin–orbit splittings at the band edges", "method": {"name": "r²SCAN with spin–orbit coupling", "program": "dft", "known_error": "In our tests on 11 semiconductors with no atom heavier than tellurium, r²SCAN's split-off energies were typically 5% under the measured ones (in Carrier and Wei, arXiv:cond-mat/0403409), while its gaps are usually too narrow, and its spin splittings have had only one test against measurement (Sakano et al., arXiv:1205.3005)."}, "notes": ["The bands, and so the gap, were made self-consistent with spin–orbit coupling, with no atom moved.", "The remaining notes are on the crystal's structure and ground state.", "In an intermetallic compound, boride, carbide or silicide of a transition metal, the gap in r²SCAN can be too wide as well as too narrow."], "values": {"r²SCAN_gap_without_the_coupling_eV": 0.6, "r²SCAN_gap_with_the_coupling_eV": 0.6, "valence_top_at": "Γ", "conduction_bottom_at": "Γ", "valence_spin_splitting_meV": 5, "conduction_spin_splitting_meV": 0, "conduction_spin_splitting_coefficient_α_eV_Å": 0.17}, "structure": {"cell": {"a": 6.107, "c": 12.239}, "sites": [["Zr", "8c", 0, 0, 0.2459], ["Ni", "8d", 0.2598, 0.25, 0.125], ["In", "4a", 0, 0, 0], ["Sb", "4b", 0, 0, 0.5]], "relaxed_in": "r²SCAN", "starting_structure": "a calculated one from the Open Quantum Materials Database"}, "ground_state": {"method": "r²SCAN", "program": "dft", "energy_above_hull_meV_per_atom": 0, "magnetic_order": "none"}, "notes_on_the_results": {"notes": ["Without the coupling, neither edge is a threefold level that lies clear of the other bands, so no split-off energy is given.", "Spins at the valence edge: the band's two branches lie 5.3 meV apart. The edge lies 0.121 Å⁻¹ from Γ, where time reversal makes them meet, and under 1 meV higher than the band there. At Γ the level is fourfold, or nearly, so no one linear coefficient describes it.", "Spins at the conduction edge: the band's two branches lie within 1 meV of each other. Near Γ they part by 2αk, with a linear coefficient α of 0.17 eV Å across [0 0 1] and next to nothing along it. The spins turn the opposite way to k as k goes round the point, in Dresselhaus's pattern. Their component along any one axis makes up at most 50% of their squared length, with each direction of k weighted by its splitting squared. Rashba's pattern makes up 0% of the spins' squared length, with the same weights."]}, "run_times": {"this_property": ["r²SCAN+SOC single point with band energies (12 atoms, 75 k-points, with a search for the band edges over many further k-points): 53 s on 16 vCPUs (AMD EPYC)."]}}